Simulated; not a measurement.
{"series": "Ions by the loss of MeCp from M(MeCp)H, in the gas", "what_changes": "the central atom, M", "about": "These values are gathered from the members' own records, and the series may have further members that aren't given here. A pair of members is compared in the methods that have both. The methods disagree on it if two put it in opposite orders, each by more than any stated margin, and it's otherwise too close to tell if one is within that margin. Signs are counted likewise. A percentage is null where the mean size is within the margin. Agreement between methods doesn't show that they're right.", "quantities": [{"quantity": "the threshold at 0 K of dissociative attachment, with the electron on what is lost, in eV", "methods_and_checks": ["A threshold is the least energy that an electron has to bring for the parts at rest, with no barrier or resonance calculated, and a negative one means that the step gives out energy. Single points in PySCF, in a triple-zeta basis with diffuse functions (quadruple zeta for CCSD(T)), on ωB97X-D3(BJ) structures, with a shared spin–orbit shift and, unless the value is vertical, zero-point energy. A member may never have been made. Each ion has the lowest form that any start reached. Other isomers weren't searched for, and may lie lower. Thresholds of attachment aren't checked against measurements."], "members": [{"member": "e⁻ + Ru(MeCp)H → RuH + MeCp⁻", "ωB97M-V": 2.12, "PBE0-D3(BJ)": 2.03, "r²SCAN-D4": 2.15, "B2GP-PLYP-D3(BJ)": 2.44, "CCSD(T)": 2.45}, {"member": "e⁻ + Co(MeCp)H → CoH + MeCp⁻", "note": "ωB97M-V is 0.45 eV from CCSD(T) for this value, so the main value is unsure. In the reference determinant of CCSD(T), CoH is a mixture of spins (⟨S²⟩ is 2.36, against 2.00 for a pure triplet), which makes CCSD(T) and B2GP-PLYP-D3(BJ) less sure. Its own record has more doubts.", "ωB97M-V": 1.51, "PBE0-D3(BJ)": 1.63, "r²SCAN-D4": 1.68, "B2GP-PLYP-D3(BJ)": 2.01, "CCSD(T)": 1.96}, {"member": "e⁻ + Ni(MeCp)H → NiH + MeCp⁻", "note": "ωB97M-V is 0.41 eV from CCSD(T) for this value, so the main value is unsure. In the reference determinant of B2GP-PLYP-D3(BJ), NiH is a mixture of spins (⟨S²⟩ is 1.41, against 0.75 for a pure doublet), which makes B2GP-PLYP-D3(BJ) less sure.", "ωB97M-V": 1.04, "PBE0-D3(BJ)": 1.2, "r²SCAN-D4": 1.52, "B2GP-PLYP-D3(BJ)": 1.42, "CCSD(T)": 1.46}], "agreement": {"margin": 0.05, "all methods": {"on_each_member's_sign": {"agree": 3, "disagree": 0}, "on_each_pair's_order": {"agree": 3, "disagree": 0}}, "PBE0-D3(BJ) against ωB97M-V": {"on_each_member's_sign": {"agree": 3, "disagree": 0}, "on_each_pair's_order": {"agree": 3, "disagree": 0}, "mean_difference": 0.0633, "mean_absolute_difference_as_percent_of_the_mean_size": 7.9, "mean_absolute_difference_in_changes_between_members_as_percent_of_their_mean_size": 23.1}, "r²SCAN-D4 against ωB97M-V": {"on_each_member's_sign": {"agree": 3, "disagree": 0}, "on_each_pair's_order": {"agree": 3, "disagree": 0}, "mean_difference": 0.227, "mean_absolute_difference_as_percent_of_the_mean_size": 14.6, "mean_absolute_difference_in_changes_between_members_as_percent_of_their_mean_size": 41.7}, "B2GP-PLYP-D3(BJ) against ωB97M-V": {"on_each_member's_sign": {"agree": 3, "disagree": 0}, "on_each_pair's_order": {"agree": 3, "disagree": 0}, "mean_difference": 0.4, "mean_absolute_difference_as_percent_of_the_mean_size": 25.7, "mean_absolute_difference_in_changes_between_members_as_percent_of_their_mean_size": 16.7}, "CCSD(T) against ωB97M-V": {"on_each_member's_sign": {"agree": 3, "disagree": 0}, "on_each_pair's_order": {"agree": 3, "disagree": 0}, "mean_difference": 0.4, "mean_absolute_difference_as_percent_of_the_mean_size": 25.7, "mean_absolute_difference_in_changes_between_members_as_percent_of_their_mean_size": 11.1}}}, {"quantity": "the threshold at 0 K of dissociative ionisation, in eV", "methods_and_checks": ["A threshold is the least energy that an electron has to bring for the parts at rest, with no barrier or resonance calculated, and a negative one means that the step gives out energy. Single points in PySCF, in a triple-zeta basis with diffuse functions (quadruple zeta for CCSD(T)), on ωB97X-D3(BJ) structures, with a shared spin–orbit shift and, unless the value is vertical, zero-point energy. A member may never have been made. Each ion has the lowest form that any start reached. Other isomers weren't searched for, and may lie lower. The check that follows covers only the members that are marked as within it. On 16 measured thresholds of dissociative ionisation (of halomethanes, three hydrides and three carbonyls), ωB97M-V is off by a mean of 0.25 eV (2.1%), which passes the limit of 3% that was set beforehand, as do its trends."], "members": [{"member": "e⁻ + Ru(MeCp)H → RuH⁺ + MeCp + 2 e⁻", "note": "The methods disagree on the spin of RuH⁺: the triplet is lower in ωB97M-V, by up to 0.20 eV. The relaxed RuH⁺ is taken as the quintet in every method. CCSD(T) is unsure, since its triples move it by 0.88 eV for this value.", "ωB97M-V": 11.95, "PBE0-D3(BJ)": 11.84, "r²SCAN-D4": 11.98, "B2GP-PLYP-D3(BJ)": 12.28, "CCSD(T)": 12.26}, {"member": "e⁻ + Co(MeCp)H → CoH⁺ + MeCp + 2 e⁻", "ωB97M-V": 11.18, "PBE0-D3(BJ)": 11.13, "r²SCAN-D4": 11.37, "B2GP-PLYP-D3(BJ)": 11.17, "CCSD(T)": 11.52}, {"member": "e⁻ + Ni(MeCp)H → NiH⁺ + MeCp + 2 e⁻", "note": "ωB97M-V is 0.48 eV from CCSD(T) for this value, so the main value is unsure.", "ωB97M-V": 11.23, "PBE0-D3(BJ)": 11.24, "r²SCAN-D4": 11.56, "B2GP-PLYP-D3(BJ)": 11.21, "CCSD(T)": 11.7}], "agreement": {"margin": 0.05, "all methods": {"on_each_member's_sign": {"agree": 3, "disagree": 0}, "on_each_pair's_order": {"agree": 2, "disagree": 0, "too_close_to_tell": 1}}, "PBE0-D3(BJ) against ωB97M-V": {"on_each_member's_sign": {"agree": 3, "disagree": 0}, "on_each_pair's_order": {"agree": 2, "disagree": 0, "too_close_to_tell": 1}, "mean_difference": -0.05, "mean_absolute_difference_as_percent_of_the_mean_size": 0.5, "mean_absolute_difference_in_changes_between_members_as_percent_of_their_mean_size": 15.6}, "r²SCAN-D4 against ωB97M-V": {"on_each_member's_sign": {"agree": 3, "disagree": 0}, "on_each_pair's_order": {"agree": 2, "disagree": 0, "too_close_to_tell": 1}, "mean_difference": 0.183, "mean_absolute_difference_as_percent_of_the_mean_size": 1.6, "mean_absolute_difference_in_changes_between_members_as_percent_of_their_mean_size": 39.0}, "B2GP-PLYP-D3(BJ) against ωB97M-V": {"on_each_member's_sign": {"agree": 3, "disagree": 0}, "on_each_pair's_order": {"agree": 2, "disagree": 0, "too_close_to_tell": 1}, "mean_difference": 0.1, "mean_absolute_difference_as_percent_of_the_mean_size": 1.0, "mean_absolute_difference_in_changes_between_members_as_percent_of_their_mean_size": 45.5}, "CCSD(T) against ωB97M-V": {"on_each_member's_sign": {"agree": 3, "disagree": 0}, "on_each_pair's_order": {"agree": 2, "disagree": 0, "too_close_to_tell": 1}, "mean_difference": 0.373, "mean_absolute_difference_as_percent_of_the_mean_size": 3.3, "mean_absolute_difference_in_changes_between_members_as_percent_of_their_mean_size": 20.8}}}, {"quantity": "the threshold at 0 K of dissociative attachment, with the electron on what remains, in eV", "methods_and_checks": ["A threshold is the least energy that an electron has to bring for the parts at rest, with no barrier or resonance calculated, and a negative one means that the step gives out energy. Single points in PySCF, in a triple-zeta basis with diffuse functions (quadruple zeta for CCSD(T)), on ωB97X-D3(BJ) structures, with a shared spin–orbit shift and, unless the value is vertical, zero-point energy. A member may never have been made. Each ion has the lowest form that any start reached. Other isomers weren't searched for, and may lie lower. Thresholds of attachment aren't checked against measurements."], "members": [{"member": "e⁻ + Ru(MeCp)H → RuH⁻ + MeCp", "note": "In ωB97M-V, RuH⁻ is a mixture of spins (⟨S²⟩ is 2.32, against 2.00 for a pure triplet), and no energy is corrected for that.", "ωB97M-V": 3.06, "PBE0-D3(BJ)": 2.98, "r²SCAN-D4": 2.94, "B2GP-PLYP-D3(BJ)": 3.58, "CCSD(T)": 3.37}, {"member": "e⁻ + Co(MeCp)H → CoH⁻ + MeCp", "note": "The methods disagree on the spin of CoH⁻: the doublet is lower in B2GP-PLYP-D3(BJ), by up to 0.23 eV. The relaxed CoH⁻ is taken as the quartet in every method. ωB97M-V is 0.37 eV from CCSD(T) for this value, so the main value is unsure.", "ωB97M-V": 2.61, "PBE0-D3(BJ)": 2.53, "r²SCAN-D4": 2.43, "B2GP-PLYP-D3(BJ)": 2.97, "CCSD(T)": 2.98}, {"member": "e⁻ + Ni(MeCp)H → NiH⁻ + MeCp", "note": "The methods disagree on the spin of NiH⁻: the singlet is lower in B2GP-PLYP-D3(BJ), by up to 0.58 eV. The relaxed NiH⁻ is taken as the triplet in every method. ωB97M-V is 0.38 eV from CCSD(T) for this value, so the main value is unsure.", "ωB97M-V": 2.3, "PBE0-D3(BJ)": 2.27, "r²SCAN-D4": 2.42, "B2GP-PLYP-D3(BJ)": 2.69, "CCSD(T)": 2.68}], "agreement": {"margin": 0.05, "all methods": {"on_each_member's_sign": {"agree": 3, "disagree": 0}, "on_each_pair's_order": {"agree": 2, "disagree": 0, "too_close_to_tell": 1}}, "PBE0-D3(BJ) against ωB97M-V": {"on_each_member's_sign": {"agree": 3, "disagree": 0}, "on_each_pair's_order": {"agree": 3, "disagree": 0}, "mean_difference": -0.0633, "mean_absolute_difference_as_percent_of_the_mean_size": 2.4, "mean_absolute_difference_in_changes_between_members_as_percent_of_their_mean_size": 6.6}, "r²SCAN-D4 against ωB97M-V": {"on_each_member's_sign": {"agree": 3, "disagree": 0}, "on_each_pair's_order": {"agree": 2, "disagree": 0, "too_close_to_tell": 1}, "mean_difference": -0.06, "mean_absolute_difference_as_percent_of_the_mean_size": 5.3, "mean_absolute_difference_in_changes_between_members_as_percent_of_their_mean_size": 39.5}, "B2GP-PLYP-D3(BJ) against ωB97M-V": {"on_each_member's_sign": {"agree": 3, "disagree": 0}, "on_each_pair's_order": {"agree": 3, "disagree": 0}, "mean_difference": 0.423, "mean_absolute_difference_as_percent_of_the_mean_size": 15.9, "mean_absolute_difference_in_changes_between_members_as_percent_of_their_mean_size": 21.1}, "CCSD(T) against ωB97M-V": {"on_each_member's_sign": {"agree": 3, "disagree": 0}, "on_each_pair's_order": {"agree": 3, "disagree": 0}, "mean_difference": 0.353, "mean_absolute_difference_as_percent_of_the_mean_size": 13.3, "mean_absolute_difference_in_changes_between_members_as_percent_of_their_mean_size": 9.2}}}]}